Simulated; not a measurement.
{"guest": "Sb", "face": "NiSi(010)", "about": "Sb in place of Ni, from the face inwards. That bears on whether it gathers at the face of a growing film of NiSi, or is buried in it. The face was cut from the crystal with a = 5.16, b = 3.36, c = 5.60 Å, with Ni and Si outermost.", "method": "Plane-wave PAW DFT in VASP 6.6.1, with its usual datasets at 450 eV. rev-vdW-DF2 made the structures, from the proposals of the learned potential PET-MAD. RPBE, BEEF-vdW and r²SCAN+rVV10 are single points on those, with all lengths scaled to each one's own lattice. The face is an ideal one, in a small cell with no other defect, and energies are electronic unless they say otherwise. The slab is Ni28Si28, 10.0 Å thick with its lowest 16 atoms held, in a cell of 0.58 nm² by 23.6 Å. Its k-mesh is 3×3 for structures and 5×5 for energies, which are extrapolated from a Gaussian smearing of 0.2 eV, and have a dipole correction. The slab's runs have no spin, and each state was tested for a magnet from one start in rev-vdW-DF2. Against rev-vdW-DF2's, lengths are +1.0% in RPBE, +0.5% in BEEF-vdW, -0.8% in r²SCAN+rVV10. The guest is counted from SbH3 less 3/2 H2, in the gas, and the atom that it replaces from ferromagnetic solid Ni, which needn't be in equilibrium with this compound.", "search": "One Ni atom was replaced in each of 4 of its planes. At each site, PET-MAD relaxed 32 starts up to 1.5 Å off the site, and DFT the lowest one or two that stayed within 2.4 Å of it and left the other atoms on theirs. Any structure in which whole planes of the film had slid was set aside, even if lower, since these values are for the unfaulted film. The guest may be lower between the atoms, on top of the face, or where a neighbour has filled the site, none of which is sought here, and nor is any barrier.", "known_errors": ["Our check against measurements, mostly quoted ones, had only lone atoms in pure metals, with no halogen and only two on a lattice site. It added the interstitials' zero-point energies. For the deepest H's energy against the enthalpy of solution in the bulk, in 14 cases (H), rev-vdW-DF2 was off by a mean 0.11 eV (24% of their mean size), and by 21% in the changes between them, which met our mark. The first figure is 42% in RPBE, 52% in BEEF-vdW and 23% in r²SCAN+rVV10. For the face's state against the deepest, beside the enthalpy of segregation, in 15 cases (C, S, Si and H), rev-vdW-DF2 was off by a mean 0.29 eV (23% of their mean size), and by 56% in the changes between them, which missed our mark. The first figure is 25% in RPBE, 25% in BEEF-vdW and 30% in r²SCAN+rVV10. Those on a lattice site were off by 0.70 eV (50%) and 0.75 eV (79%), against measurements that we had marked beforehand as weak.", "In random samples, the differences between a case's states and tops moved by a mean 0.01 eV (1% of their mean size) and at most 0.10 eV, in 174 cases, with two more k-points each way in rev-vdW-DF2. Lone atoms' formation energies then moved by a mean 0.01 eV (1% of their mean size) and at most 0.14 eV, in 171 cases. The Bader charges' grid wasn't tested.", "Our DFT code, a second code with its own datasets, differed on the energies between states and tops by a mean 0.02 eV (1% of their mean size) and at most 0.14 eV, in 122 cases, and in r²SCAN+rVV10 by a mean 0.02 eV (1% of their mean size) and at most 0.15 eV, in 122 cases. It didn't repeat the formation energies.", "On lattice sites, a larger slab moved those differences in rev-vdW-DF2 by a mean 0.11 eV (13% of their mean size) and at most 0.53 eV, in 18 cases, and the formation energies by a mean 0.09 eV (5% of their mean size) and at most 0.59 eV, in 20 cases.", "Between the atoms, a larger slab moved those differences in rev-vdW-DF2 by a mean 0.08 eV (4% of their mean size) and at most 0.37 eV, in 9 cases, and the formation energies by a mean 0.05 eV (4% of their mean size) and at most 0.20 eV, in 9 cases.", "With three times the starts, on the same potential, 1 of 119 states and 1 of 15 tops were new or over 0.05 eV lower."], "sites": [{"site_under_the_outermost_atoms_Å": 0.1, "the_guest_lies": "beside or over the vacancy, rather than in it", "formation_energy_eV": {"rev-vdW-DF2": -1.27, "RPBE": -0.73, "BEEF-vdW": -1.1, "r²SCAN+rVV10": -1.28, "range": "0.55 eV, 50% of their mean size", "signs": "agree"}, "energy_over_that_at_5.0_Å_eV": {"rev-vdW-DF2": -4.35, "RPBE": -4.11, "BEEF-vdW": -4.17, "r²SCAN+rVV10": -4.74, "range": "0.63 eV, 15% of their mean size", "signs": "agree"}, "in_rev-vdW-DF2": {"move_off_the_site_Å": 1.41, "height_over_the_clean_face's_outermost_atoms_Å": 1.06, "nearest_neighbours_Å": {"Ni": [2.6, 2.7], "Si": [2.67, 2.88, 3.15]}, "bader_charge_e": 0.11, "largest_move_of_a_film_atom_Å": 1.05, "it_and_its_neighbours_Å": "Sb 0.00 0.00 1.06; Ni -1.60 -1.67 -0.12; Si 0.96 -2.36 0.26; Ni 1.56 1.90 -0.06; Si 1.06 0.34 -1.59; Si -0.53 2.92 0.01"}}, {"site_under_the_outermost_atoms_Å": 1.6, "outcome": "No minimum was found with the guest on that site. DFT's starts ended 2 with one of the film's atoms moved by over 1.5 Å."}, {"site_under_the_outermost_atoms_Å": 3.3, "the_guest_lies": "in the site", "formation_energy_eV": {"rev-vdW-DF2": 2.89, "RPBE": 3.21, "BEEF-vdW": 2.91, "r²SCAN+rVV10": 3.26, "range": "0.37 eV, 12% of their mean size", "signs": "agree"}, "energy_over_that_at_5.0_Å_eV": {"rev-vdW-DF2": -0.19, "RPBE": -0.17, "BEEF-vdW": -0.17, "r²SCAN+rVV10": -0.19, "range": "0.02 eV, 11% of their mean size", "signs": "agree"}, "in_rev-vdW-DF2": {"move_off_the_site_Å": 0.23, "height_over_the_clean_face's_outermost_atoms_Å": -3.11, "nearest_neighbours_Å": {"Si": [2.58, 2.62, 2.66, 2.7, 2.7, 2.74], "Ni": [2.63, 2.65, 2.8, 2.83]}, "bader_charge_e": 0.08, "largest_move_of_a_film_atom_Å": 0.58, "it_and_its_neighbours_Å": "Sb 0.00 0.00 -3.11; Si 2.57 0.13 -3.18; Si -0.33 1.66 -5.12; Ni -2.19 -1.45 -3.19; Ni 1.30 2.31 -3.20; Si -0.35 1.70 -1.09; Si -0.65 -1.78 -1.18; Si -0.67 -1.75 -5.06; Si -2.57 0.93 -3.18; Ni 1.70 -1.45 -1.42; Ni 1.66 -1.43 -4.91"}}, {"site_under_the_outermost_atoms_Å": 5.0, "the_guest_lies": "in the site", "formation_energy_eV": {"rev-vdW-DF2": 3.08, "RPBE": 3.38, "BEEF-vdW": 3.07, "r²SCAN+rVV10": 3.45, "range": "0.38 eV, 12% of their mean size", "signs": "agree"}, "in_rev-vdW-DF2": {"move_off_the_site_Å": 0.17, "height_over_the_clean_face's_outermost_atoms_Å": -4.83, "nearest_neighbours_Å": {"Si": [2.57, 2.61, 2.62, 2.69, 2.7, 2.73], "Ni": [2.65, 2.65, 2.77, 2.82]}, "bader_charge_e": 0.07, "largest_move_of_a_film_atom_Å": 0.49, "it_and_its_neighbours_Å": "Sb 0.00 0.00 -4.83; Si -2.57 -0.15 -4.85; Si 0.36 -1.66 -2.84; Si 0.36 -1.66 -6.82; Ni 2.21 1.46 -4.85; Ni -1.31 -2.30 -4.86; Si 0.67 1.76 -6.75; Si 0.70 1.78 -2.93; Si 2.57 -0.93 -4.85; Ni -1.64 1.44 -3.14; Ni -1.66 1.45 -6.59"}}], "doubts": ["Some of these results are doubtful; see the notes after them."], "notes_on_the_results": {"doubts": ["The state at 3.3 Å isn't the lowest that was found. A structure with one of the film's atoms moved by over 1.5 Å lies 1.38 eV lower, in rev-vdW-DF2 on the structures' mesh, and such structures weren't sought for themselves."]}, "run_times": ["rev-vdW-DF2 single points on a crystal at several volumes in VASP, 2 runs (1 to 8 atoms): 356 to 1,259 s each on 16 vCPUs (AMD EPYC).", "RPBE single points on a crystal at several volumes in VASP, 2 runs (1 to 8 atoms): 41 to 200 s each on 16 vCPUs (AMD EPYC).", "BEEF-vdW single points on a crystal at several volumes in VASP, 2 runs (1 to 8 atoms): 380 to 592 s each on 16 vCPUs (AMD EPYC).", "r²SCAN+rVV10 single points on a crystal at several volumes in VASP, 2 runs (1 to 8 atoms): 106 to 719 s each on 16 vCPUs (AMD EPYC).", "a search with the learned potential PET-MAD, 5 runs (56 atoms): 29 to 76 s each on 16 vCPUs (AMD EPYC, Intel Xeon).", "rev-vdW-DF2 relaxation of a slab in VASP, with the learned potential PET-MAD choosing the steps, 9 runs (56 atoms): 350 to 2,358 s each on 16 vCPUs (AMD EPYC, Intel Xeon).", "rev-vdW-DF2 single point on a slab in VASP, with Bader's charges by critic2, 4 runs (56 atoms): 396 to 513 s each on 16 vCPUs (AMD EPYC).", "RPBE, BEEF-vdW and r²SCAN+rVV10 single points on a slab in VASP, 4 runs (56 atoms): 1,622 to 5,023 s each on 16 vCPUs (AMD EPYC).", "rev-vdW-DF2 test for spin in VASP, 4 runs (56 atoms): 854 to 1,442 s each on 16 vCPUs (AMD EPYC, Intel Xeon).", "rev-vdW-DF2 relaxation of a molecule, and its single points in four functionals, in VASP, 2 runs (2 to 4 atoms): 132 to 213 s each on 16 vCPUs (AMD EPYC)."]}